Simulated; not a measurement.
{"formula": "Ga2HfF6", "space_group": "P4_2/mnm", "property": "Bader charges", "method": {"name": "r²SCAN, with Bader's analysis of the density", "program": "our DFT code", "known_error": "In our tests on over 100 crystals, our DFT code's and VASP's mean charges of an element differed by 0.01 e in the median, and by about 0.3 e at most, in perchlorates, where our DFT code's match a calculation with all the electrons."}, "notes": ["A Bader charge is not an oxidation state: in a salt it's usually smaller, and in an alloy it also counts how the atoms share the space.", "Our own script averages the atoms' charges, and gives any maximum of the density on a bond between two like atoms of a non-metal or metalloid to those atoms.", "The values leave out spin–orbit coupling.", "The remaining notes are on the crystal's structure and ground state.", "The gap of a halide in r²SCAN is typically 25 to 35% too narrow, by our tests."], "caution": "The crystal's structure or ground state is in some doubt; see the notes after the results.", "structure": {"cell": {"a": 5.07, "c": 13.332}, "sites": [["Ga", "4e", 0, 0, 0.3503], ["Hf", "2a", 0, 0, 0], ["F", "4f", 0.2843, 0.2843, 0], ["F", "8j", 0.3061, 0.3061, 0.3932]], "relaxed_in": "r²SCAN", "starting_structure": "a calculated one from the Alexandria database"}, "values": {"mean_charges_e": {"Ga": 0.91, "Hf": 2.91, "F": -0.79}, "mean_basin_volumes_Å3": {"Ga": 28.3, "Hf": 9.8, "F": 16.8}}, "ground_state": {"method": "r²SCAN", "program": "our DFT code", "energy_above_hull_meV_per_atom": 192, "magnetic_order": "none"}, "notes_on_the_results": {"notes": ["The basins leave out 2% of the cell, where the density is under 0.001 electrons per bohr³.", "The remaining notes are on the crystal's structure and ground state.", "The crystal's relaxation moved far from the starting structure."]}, "run_times": {"this_property": ["Our DFT code, r²SCAN single point with Bader charges (18 atoms, 128 k-points): 26 s on 4 vCPUs (Intel Xeon)."]}}